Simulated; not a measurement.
{"formula": "Y2AuGe2", "space_group": "P4/mbm", "property": "relaxed structure and formation energy", "method": {"name": "r²SCAN", "program": "dft", "known_error": "On alloys and other crystals with few anions or none in our tests, it missed measured formation enthalpies by 0.05 eV per atom and volumes by 1.5% on average. Its competing phases and elements may have used any of our builds. Put on one zero, their energies agreed within 0.13 meV per atom in nine of ten, but about one magnetic run in fifty ended in another state."}, "notes": ["A learned potential took the relaxation's first steps, and DFT finished it. No distortion of lower symmetry was looked for, except any that an order of spins or orbitals brings, so the crystal may be unstable against one.", "The values with spin–orbit coupling rest on a further run, with no atom moved. All the others leave it out.", "The hull is built from a list of measured and predicted phases of these elements, in the same method. Most of those were relaxed by a learned potential and then loosely by DFT, which in a few left the potential's cell as it was.", "In our tests the cohesive energies of 22 transition metals missed by 0.4 eV per atom on average, and a compound carries its elements' errors in proportion.", "The states at the Fermi level are averaged over about 0.1 eV.", "The formation energy is relative to hcp Y (ferromagnetic in r²SCAN, unlike the real metal; the moments lower that metal by about 40 meV per Y atom), fcc Au and diamond Ge.", "Our list of phases has no other structure of this formula, so none was compared."], "values": {"formation_energy_eV_per_atom": -0.88, "energy_above_hull_meV_per_atom": 62, "cohesive_energy_eV_per_atom": 4.76, "band_gap_eV": 0.0, "states_at_fermi_level_per_eV_per_atom": 0.44, "unenhanced_sommerfeld_coefficient_mJ_per_K2_per_mol_of_atoms": 1.04, "density_g_per_cm3": 8.1, "volume_Å3_per_atom": 21.32, "magnetic_order": "none", "formation_energy_with_spin_orbit_eV_per_atom": -0.887, "band_gap_with_spin_orbit_eV": 0.0, "states_at_fermi_level_with_spin_orbit_per_eV_per_atom": 0.44, "dimensions_of_bonding": 3, "is_polar": false, "nearest_neighbours_Å": {"Ge–Ge": 2.54, "Au–Ge": 2.78, "Y–Ge": 2.91}, "neighbours": {"Y": "6 Ge (2 at 2.91 and 4 at 3.04 Å), 4 Au at 3.37 Å and 5 Y (1 at 3.51 and 4 at 3.69 Å)", "Au": "4 Ge at 2.78 Å and 8 Y at 3.37 Å", "Ge": "1 Ge at 2.54 Å, 2 Au at 2.78 Å and 6 Y (2 at 2.91 and 4 at 3.04 Å)"}, "lowest_mixture_of_other_formulas": [{"formula": "YAuGe", "space_group": "P6_3mc", "share_of_atoms": 0.6, "formation_energy_eV_per_atom": -0.919, "structure_is_from": "the Materials Project"}, {"formula": "YGe", "space_group": "Cmcm", "share_of_atoms": 0.4, "formation_energy_eV_per_atom": -0.977, "structure_is_from": "the Materials Project"}], "energy_above_that_mixture_meV_per_atom": 62}, "structure": {"cell": {"a": 7.064, "c": 4.272}, "sites": [["Y", "4g", 0.1756, 0.6756, 0], ["Au", "2b", 0, 0, 0.5], ["Ge", "4h", 0.3728, 0.8728, 0.5]], "relaxed_in": "r²SCAN", "before_relaxation": {"source": "a calculated one from the Alexandria database", "space_group": "P4/mbm", "cell": {"a": 7.109, "c": 4.286}, "sites": [["Y", "4g", 0.175, 0.675, 0], ["Au", "2b", 0, 0, 0.5], ["Ge", "4h", 0.372, 0.872, 0.5]]}}, "notes_on_the_results": {"notes": ["No lower state came from starting with parallel spins."]}, "run_times": {"relaxation_and_ground_state": ["The learned potential PET-MAD, first guess at the structure, which DFT may not use (10 atoms): 11 s on 4 vCPUs (AMD EPYC).", "r²SCAN single point, 5 runs (10 atoms): from 12 s (144 k-points, light settings) to 25 s (400 k-points) on 4 vCPUs (Intel Xeon), summing to 88 s.", "r²SCAN relaxation (10 atoms, 180 k-points, 5 steps): 8 s on 16 vCPUs (AMD EPYC).", "r²SCAN single point with band energies (10 atoms, 192 k-points, bands at 128 k-points): 11 s on 16 vCPUs (AMD EPYC).", "r²SCAN single point with density of states (10 atoms, 108 k-points, 864-point k-mesh for the density of states): 22 s on 4 vCPUs (Intel Xeon).", "r²SCAN+SOC single point with density of states (10 atoms, 108 k-points, 864-point k-mesh for the density of states): 23 s on 16 vCPUs (AMD EPYC).", "Together these used 19 vCPU-minutes."]}}